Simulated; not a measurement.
{"formula": "HfTi2Ir2In3", "space_group": "Amm2", "property": "Bader charges", "method": {"name": "r²SCAN, with Bader's analysis of the density", "program": "our DFT code", "known_error": "In our tests on over 100 crystals, our DFT code's and VASP's mean charges of an element differed by 0.01 e in the median, and by about 0.3 e at most, in perchlorates, where our DFT code's match a calculation with all the electrons."}, "notes": ["A Bader charge is not an oxidation state: in a salt it's usually smaller, and in an alloy it also counts how the atoms share the space.", "Our own script averages the atoms' charges, and gives any maximum of the density on a bond between two like atoms of a non-metal or metalloid to those atoms.", "Electrons between the atoms, as in an electride, count as an atom's unless the density has a maximum there.", "The values leave out spin–orbit coupling."], "structure": {"cell": {"a": 3.091, "b": 12.835, "c": 7.405}, "sites": [["Hf", "2a", 0, 0, 0], ["Ti", "4d", 0, 0.2091, 0.3697], ["Ir", "4e", 0.5, 0.1703, 0.0821], ["In", "2b", 0.5, 0, 0.3522], ["In", "4e", 0.5, 0.1191, 0.6956]], "relaxed_in": "r²SCAN", "starting_structure": "a calculated one from the Open Quantum Materials Database"}, "values": {"mean_charges_e": {"Hf": 1.58, "Ti": 1.43, "Ir": -1.86, "In": -0.24}, "mean_basin_volumes_Å3": {"Hf": 13.7, "Ti": 10.6, "Ir": 23.5, "In": 21.7}}, "ground_state": {"method": "r²SCAN", "program": "our DFT code", "energy_above_hull_meV_per_atom": 15, "magnetic_order": "none"}, "run_times": {"this_property": ["Our DFT code, r²SCAN single point with Bader charges (8 atoms, 600 k-points): 55 s on 4 vCPUs (AMD EPYC)."]}}